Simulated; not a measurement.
{"formula": "C26H10F2N4Se2", "space_group": "P-1", "property": "orbital make-up of the electronic states", "method": {"name": "r²SCAN+rVV10, with Löwdin's projections of the states", "program": "our DFT code", "known_error": "In our tests on 61 crystals, our DFT code and VASP agreed within 0.05 eV on a centre and 1 point on a share nine times in ten, but another choice of orbitals often changes a share by 10 to 60% of itself, and typically moves a centre by 0.1 eV, or by 0.3 for an early metal's d and 0.7 for a metal's p."}, "notes": ["Our DFT code projects the states on free atoms' orbitals, made orthogonal by Löwdin's method, and our own script averages over energy, so counts and shares are approximate.", "A shell's centre is the mean energy of the middle 80% of its filled states, over all its element's atoms, and its marks are the means around their 10% and 90% points. Its count includes its share of the bonds, so a formally empty shell has one too.", "Energies are from the valence-band top, and states are counted down to −12 eV. A shell may have gaps between its marks, so its centre is a mean and needn't be a level. Weight in a distant band can pull a mark far out, and the centre too.", "The shares of the highest filled and the lowest empty state are means over any states that are degenerate with them. Those within 0.3 eV can differ, since a flatter band nearby can outweigh that state.", "The rest of the states lies in shells that aren't named, such as most elements' outer s, or in no orbital, as between the atoms.", "These states are calculated without spin–orbit coupling, which would split Se 4p."], "caution": "Some of these results are doubtful; see the notes after them.", "values": {"filled_shells": {"C 2p": {"electrons_per_atom": 2.6, "centre_eV": -5.42, "lower_mark_eV": -10.0, "upper_mark_eV": -1.7}, "H 1s": {"electrons_per_atom": 0.7, "centre_eV": -6.21, "lower_mark_eV": -10.0, "upper_mark_eV": -3.4}, "N 2p": {"electrons_per_atom": 3.5, "centre_eV": -4.01, "lower_mark_eV": -5.1, "upper_mark_eV": -2.6}, "Se 4p": {"electrons_per_atom": 3.7, "centre_eV": -3.09, "lower_mark_eV": -6.7, "upper_mark_eV": -0.3}, "F 2p": {"electrons_per_atom": 5.2, "centre_eV": -6.96, "lower_mark_eV": -10.1, "upper_mark_eV": -4.0}}, "shares_within_0.3_eV_of_the_valence_band_top_percent": {"C 2p": 49, "Se 4p": 48, "N 2p": 2, "the rest": 1}, "shares_within_0.3_eV_of_the_conduction_band_bottom_percent": {"C 2p": 71, "N 2p": 25, "F 2p": 2, "Se 4p": 1, "the rest": 1}, "shares_of_the_highest_filled_state_percent": {"Se 4p": 49, "C 2p": 47, "N 2p": 3, "the rest": 1}, "shares_of_the_lowest_empty_state_percent": {"C 2p": 68, "N 2p": 28, "F 2p": 2, "Se 4p": 1, "the rest": 1}}, "structure": {"cell": {"a": 6.942, "b": 7.843, "c": 9.097, "alpha": 80.69, "beta": 89.21, "gamma": 87.6}, "sites": [["C", "2i", 0.0055, 0.4489, 0.3576], ["C", "2i", 0.0477, 0.6619, 0.5203], ["C", "2i", 0.0574, 0.6196, 0.3726], ["C", "2i", 0.1159, 0.737, 0.25], ["C", "2i", 0.1312, 0.6901, 0.1062], ["C", "2i", 0.1661, 0.9092, 0.2549], ["C", "2i", 0.2982, 0.0326, 0.7414], ["C", "2i", 0.3061, 0.0993, 0.8749], ["C", "2i", 0.3496, 0.1312, 0.608], ["C", "2i", 0.364, 0.2659, 0.8778], ["C", "2i", 0.4127, 0.2991, 0.6076], ["C", "2i", 0.4173, 0.3654, 0.744], ["C", "2i", 0.4736, 0.4207, 0.4846], ["H", "2i", 0.0065, 0.4076, 0.2494], ["H", "2i", 0.2486, 0.9033, 0.7442], ["H", "2i", 0.2651, 0.0203, 0.9783], ["H", "2i", 0.3405, 0.0816, 0.5037], ["H", "2i", 0.3647, 0.3166, 0.9817], ["N", "2i", 0.1479, 0.6564, 0.9871], ["N", "2i", 0.2089, 0.0516, 0.248], ["Se", "2i", 0.5, 0.4053, 0.281], ["F", "2i", 0.0966, 0.8207, 0.5357]], "relaxed_in": "r²SCAN+rVV10", "starting_structure": "a measured one from the Crystallography Open Database"}, "ground_state": {"method": "r²SCAN+rVV10", "program": "our DFT code", "energy_above_hull_meV_per_atom": 394, "magnetic_order": "none"}, "notes_on_the_results": {"notes": ["What a shell has below the lowest energy that is counted, as in the 2s bands of N, O and F, is left out, so its count can be short. That limit may run through a band here, so the marks and centres of F 2p may depend on it.", "The remaining notes are on the crystal's structure and ground state.", "Its volume ends 7% smaller than in the measured structure from which it began. The calculation leaves out thermal and zero-point expansion.", "In r²SCAN+rVV10, a gap as narrow as this crystal's is often half the real one, or less."]}, "run_times": {"this_property": ["Our DFT code, r²SCAN+rVV10 single point with density of states (44 atoms, 80 k-points, 392-point k-mesh for the density of states): 1.7 min on 16 vCPUs (AMD EPYC)."]}}